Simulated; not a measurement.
{"formula": "AgCr2S4", "space_group": "Fd-3m", "property": "Raman spectrum", "method": {"name": "harmonic modes at Γ, from force constants by displacements in r²SCAN", "program": "The DFT code, with our own scripts for the modes and their symmetries", "known_error": "In our tests on 8 metals, half of 23 measured Raman lines were met within 2.1%, but three were 13 to 15% off."}, "notes": ["Only a few kinds of bond are examined in naming a mode's motion, so it may also stretch others.", "The lines' areas aren't calculated.", "Scattering by magnons is left out.", "The k-points can move a metal's low modes far: in our tests a denser mesh raised one by half in one metal, and made a large imaginary one real in another.", "The remaining notes are on the crystal's structure and ground state.", "Without a U, r²SCAN can turn an insulating sulfide or selenide with moments into a metal, as r²SCAN did GaV₄S₈ in our tests, though most such metals had no gap in HSE06 either.", "r²SCAN can give a metal moments that are too large, or that the real one lacks, and can choose the wrong order."], "caution": "Some of these results are doubtful; see the notes after them.", "structure": {"origin_choice": 2, "cell": {"a": 10.142}, "sites": [["Ag", "8a", 0.125, 0.125, 0.125], ["Cr", "16d", 0.5, 0.5, 0.5], ["S", "32e", 0.2641, 0.2641, 0.2641]], "relaxed_in": "r²SCAN", "starting_structure": "a calculated one from the Materials Project"}, "values": {"lines_allowed_by_symmetry": 5, "strongest_line_cm-1": null, "strongest_line_percent_of_area": null, "strongest_line_efficiency_1e-9_per_cm_per_sr": null, "total_efficiency_1e-9_per_cm_per_sr": null, "lines": [{"frequency_cm-1": 91, "symmetry": "T2g", "kinetic_energy_and_motion": "Ag 94%"}, {"frequency_cm-1": 243, "symmetry": "Eg", "kinetic_energy_and_motion": "S 100%"}, {"frequency_cm-1": 266, "symmetry": "T2g", "kinetic_energy_and_motion": "S 98%"}, {"frequency_cm-1": 326, "symmetry": "T2g", "kinetic_energy_and_motion": "S 96%; stretches Ag–S and Cr–S"}, {"frequency_cm-1": 369, "symmetry": "A1g", "kinetic_energy_and_motion": "S 100%; stretches Ag–S and Cr–S"}], "optical_modes_by_where_symmetry_allows_them": {"Raman": "A1g + Eg + 3T2g", "infrared": "4T1u", "neither Raman nor infrared": "2A2u + 2Eu + T1g + 2T2u"}}, "ground_state": {"method": "r²SCAN", "program": "dft", "energy_above_hull_meV_per_atom": 5, "magnetic_order": "ferromagnetic"}, "notes_on_the_results": {"notes": ["In r²SCAN the crystal has no gap, so any laser would be in resonance.", "A separate calculation of its harmonic spectrum, by frozen waves, found no imaginary mode at its own wavevectors.", "The remaining notes are on the crystal's structure and ground state.", "Learned potentials relaxed some other structures of this formula and put them higher, and DFT didn't calculate them, so one may still be lower."]}, "run_times": {"this_property": ["r²SCAN finite-difference Γ-point phonons with their ground state (14 atoms, 7×7×7 k-mesh, spin-polarised): 4.5 min on 16 vCPUs (Intel Xeon)."]}}